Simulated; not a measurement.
{"formula": "YMg3Cu", "space_group": "I4mm", "property": "electric field gradients and quadrupole couplings", "method": {"name": "r²SCAN", "program": "dft", "known_error": "In our tests on 74 crystals, 83 quadrupole couplings of various elements lay typically 10% from the measured ones, and within 25% four times in five, though small ones can be far off."}, "notes": ["The gradients are for atoms at rest. Vzz is the tensor's principal value of largest size. A coupling is the size of eQVzz/h, for the isotope's tabulated quadrupole moment Q (Stone, IAEA, INDC(NDS)-0833, 2021). A site's number counts its element's sites in the structure's order."], "caution": "Some of these results are doubtful; see the notes after them.", "structure": {"cell": {"a": 4.13, "c": 13.248}, "sites": [["Y", "2a", 0, 0, 0], ["Mg", "2a", 0, 0, 0.3752], ["Mg", "4b", 0, 0.5, 0.2065], ["Cu", "2a", 0, 0, 0.5709]], "relaxed_in": "r²SCAN", "starting_structure": "a calculated one from the Alexandria database"}, "values": {"sites": {"Y": {"Vzz_1e21_V_per_m2": 6.26, "asymmetry": 0.0}, "Mg1": {"Vzz_1e21_V_per_m2": -1.49, "asymmetry": 0.0, "isotope": "25Mg", "quadrupole_coupling_size_MHz": 7.16, "highest_NQR_line_MHz": 2.15}, "Mg2": {"Vzz_1e21_V_per_m2": -0.53, "asymmetry": 0.27, "isotope": "25Mg", "quadrupole_coupling_size_MHz": 2.54, "highest_NQR_line_MHz": 0.753}, "Cu": {"Vzz_1e21_V_per_m2": -1.33, "asymmetry": 0.0, "Vzz_axis": "along c (towards a neighbouring Mg)", "isotope": "63Cu", "quadrupole_coupling_size_MHz": 7.08, "highest_NQR_line_MHz": 3.54}}}, "ground_state": {"method": "r²SCAN", "program": "dft", "energy_above_hull_meV_per_atom": 101, "magnetic_order": "none"}, "notes_on_the_results": {"notes": ["By Löwdin's projections, Cu's d orbitals hold 9.79 electrons, and dxy + dx²−y² − (dxz + dyz)/2 − dz² is −0.02, with z along the axis of Vzz. These counts move charge from anions to cations, so they compare only between sites with like neighbours, and to about 0.03 electron. A positive imbalance makes Vzz more positive, but uneven p orbitals, which aren't counted, often outweigh it.", "At Y, Mg1 and Mg2, a coarser mesh of k-points may change the gradient by up to a quarter, or by 0.04 × 10²¹ V/m² where it is small.", "The remaining notes are on the crystal's structure and ground state.", "Another structure of this formula, one from Alexandria in space group Cmmm, lies 79 meV per atom below the crystal."]}, "run_times": {"this_property": ["r²SCAN single point with electric field gradients (5 atoms, 4,000 k-points): 15 s on 16 vCPUs (Intel Xeon).", "r²SCAN single point with electric field gradients (5 atoms, 1,728 k-points): 23 s on 4 vCPUs (Intel Xeon).", "r²SCAN single point (5 atoms, 800 k-points): 34 s on 4 vCPUs (Intel Xeon).", "Together these used 7.8 vCPU-minutes."]}}